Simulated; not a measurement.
{"material": "amorphous Hf₉₂Ge₈ oxide", "family": "optical oxide films and glasses", "design": {"base": "Hf", "second": "Ge", "second_percent": 8, "third": null, "third_percent": 0, "fourth": null, "fourth_percent": 0}, "nominal_atomic_percent": {"Ge": 2.67, "Hf": 30.67, "O": 66.67}, "method": "One cell of this glass, which learned potentials quenched from the melt and DFT then relaxed. One cell's values scatter about the glass's. Springs kept the hot anions from pairing. So fast a quench leaves more disorder than a real glass has, and the composition may really crystallise or unmix. VASP then calculated the cells in r²SCAN+rVV10 at one k-point, without spin. A cell counts as relaxed if no force is over 0.15 eV/Å. A learned potential proposes how the ions follow a strain or a field, and directions in which it slides are pinned. That can leave one cell's modulus a fifth too high. The moduli are Voigt's averages, an upper bound. Neighbours are counted within 1.32 times the cation's usual distance to its three nearest anions, and their means are over the cations. The mean bond length averages each kind of bond's median. The formation energy is from the elements' crystals and molecules, whose runs had their own cutoff and k-meshes, with no correction. The electrons' responses are plain r²SCAN's. The spectrum is of independent electrons on a finer mesh, with the empty bands raised by HSE06's shift. Tauc's line is fitted where α is 30,000 to 200,000 per cm, and no gap is given where it ends well below the cells' lowest transitions. The index is at 633 nm, from ε∞ in a finite field, with that spectrum's dispersion.", "check_against_measurements": {"summary": "Against measurements on dense films and bulk glasses of oxides and oxynitrides, this method's mean error, and its root-mean-square error in a change, were: density 1% low and 5% (45 cases); Young's modulus 18% low and 21% (29 cases); index 1% high and 3% (34 cases); dielectric constant κ 3% low and 37% (76 cases); Tauc gap 13% low and 23% (31 cases, and 1 with no value). Over amorphous materials of all sorts, they were 1% high and 2% for 50 bond lengths, and 1% high and 13% for 53 coordination numbers. No formation energy or thermal conductivity was compared.", "properties": {"density": {"bar": "met", "least_change_taken_as_resolved": "12%"}, "Young's modulus": {"bar": "missed, with an error in a change of 21% (23% among films), against a bar of 11% and 64% for predicting no change", "least_change_taken_as_resolved": "26%"}, "refractive index": {"bar": "missed, with an error in a change of 4.1% among films, against a bar of 3.5% and 19% for predicting no change", "least_change_taken_as_resolved": "7%"}, "dielectric constant κ": {"bar": "missed, with an error in a change of 37% (45% among films), against a bar of 15% and 90% for predicting no change", "least_change_taken_as_resolved": "57%"}, "Tauc gap": {"bar": "missed, with an error in a change of 23%, against a bar of 9% and 39% for predicting no change", "least_change_taken_as_resolved": "26%"}, "mean bond length": {"bar": "missed, with an error in a change of 2.7% among films, against a bar of 2% and 22% for predicting no change", "least_change_taken_as_resolved": "4%"}, "mean coordination number": {"bar": "missed, with an error in a change of 13% (15% among films), against a bar of 10% and 69% for predicting no change", "least_change_taken_as_resolved": "17%"}}}, "atoms_in_the_cell": {"Ge": 3, "Hf": 30, "O": 66}, "density_g_per_cm3": 9.133, "youngs_modulus_gpa": 112.806, "mean_coordination": 6.212, "mean_bond_length_angstrom": 2.092, "formation_energy_ev_per_atom": -3.531, "static_dielectric_constant": 18.992, "refractive_index": 2.078, "tauc_gap_ev": 5.342, "bulk_modulus_gpa": 98.851, "shear_modulus_gpa": 43.062, "electronic_dielectric_constant": 4.193, "hse06_gap_between_levels_at_gamma_ev": 5.069, "failures": [], "structure_from_the_learned_potential": {"cubic_cell_side_angstrom": 10.67, "positions_angstrom": {"Ge": [[8.203, 4.594, 0.491], [9.067, 2.979, 6.233], [5.703, 5.403, 4.95]], "Hf": [[0.634, 3.29, 10.585], [3.654, 4.204, 6.837], [10.075, 10.182, 5.65], [3.716, 2.452, 9.38], [7.123, 9.856, 3.087], [1.539, 0.062, 10.582], [6.227, 5.318, 8.607], [10.361, 9.19, 2.508], [8.097, 7.081, 6.64], [1.334, 1.202, 3.423], [5.499, 6.44, 1.627], [7.864, 10.0, 10.226], [6.161, 2.033, 4.626], [1.479, 6.647, 1.697], [4.818, 7.71, 6.989], [1.9, 7.455, 5.158], [3.262, 6.278, 9.707], [0.409, 5.34, 7.714], [8.656, 6.386, 3.154], [0.011, 8.312, 8.489], [3.533, 10.204, 5.24], [0.757, 4.348, 4.402], [4.476, 9.89, 9.318], [6.907, 10.168, 6.543], [9.144, 2.534, 2.968], [6.946, 2.092, 8.592], [3.831, 9.277, 2.159], [1.052, 1.423, 7.714], [3.512, 3.533, 1.926], [6.215, 1.829, 1.305]], "O": [[3.432, 10.109, 0.375], [0.541, 3.434, 8.455], [7.67, 0.17, 8.299], [8.544, 9.955, 1.51], [9.099, 8.695, 9.553], [3.496, 7.222, 0.964], [4.33, 5.878, 7.869], [10.653, 2.521, 4.356], [8.05, 10.533, 4.969], [2.418, 2.243, 0.385], [8.905, 8.929, 6.767], [0.431, 8.727, 4.519], [8.499, 8.389, 3.393], [9.375, 6.335, 8.048], [8.994, 6.395, 5.061], [3.811, 8.038, 8.871], [6.616, 5.817, 3.532], [2.2, 3.134, 3.446], [6.71, 5.45, 6.409], [2.994, 8.591, 6.416], [8.013, 2.989, 4.811], [2.694, 0.619, 8.867], [5.661, 8.271, 2.463], [4.27, 6.322, 5.416], [10.222, 7.15, 1.917], [6.397, 1.546, 6.591], [1.032, 8.974, 10.033], [1.942, 5.025, 6.087], [7.724, 3.426, 1.727], [4.295, 5.2, 2.52], [0.739, 7.203, 6.753], [10.117, 0.277, 3.69], [5.63, 10.656, 1.796], [1.25, 6.483, 9.237], [6.445, 8.242, 5.822], [10.549, 2.467, 1.596], [9.798, 4.628, 3.167], [0.838, 0.102, 1.75], [9.927, 1.459, 6.579], [0.269, 1.338, 9.642], [7.41, 1.319, 2.996], [5.246, 5.831, 10.332], [4.934, 9.864, 7.224], [5.051, 2.525, 2.946], [3.158, 0.275, 3.258], [5.237, 1.132, 9.348], [5.023, 3.754, 5.271], [7.258, 4.071, 9.805], [1.996, 4.798, 0.864], [6.576, 7.241, 8.189], [7.577, 1.42, 10.505], [2.937, 4.318, 9.013], [5.279, 3.472, 8.179], [0.482, 10.074, 7.479], [10.213, 4.297, 6.084], [8.22, 3.341, 7.672], [9.854, 4.682, 0.045], [1.71, 0.533, 5.401], [3.414, 8.593, 4.074], [1.722, 8.549, 2.153], [5.496, 0.056, 4.671], [2.842, 2.445, 7.202], [4.83, 3.047, 0.411], [6.098, 9.2, 10.159], [7.577, 6.087, 1.215], [1.604, 6.077, 3.595]]}}, "structure_relaxed_by_dft": {"cubic_cell_side_angstrom": 10.642, "positions_angstrom": {"Ge": [[8.192, 4.578, 0.503], [9.036, 2.99, 6.207], [5.645, 5.385, 4.883]], "Hf": [[0.652, 3.272, 10.56], [3.642, 4.189, 6.81], [10.06, 10.17, 5.626], [3.715, 2.443, 9.351], [7.093, 9.812, 3.106], [1.531, 0.057, 10.57], [6.242, 5.279, 8.557], [10.335, 9.168, 2.502], [8.086, 7.063, 6.596], [1.317, 1.232, 3.413], [5.488, 6.444, 1.603], [7.839, 9.947, 10.208], [6.148, 2.009, 4.605], [1.449, 6.652, 1.621], [4.808, 7.681, 6.961], [1.916, 7.42, 5.114], [3.283, 6.239, 9.687], [0.434, 5.336, 7.685], [8.637, 6.373, 3.141], [10.631, 8.281, 8.467], [3.499, 10.195, 5.259], [0.73, 4.365, 4.369], [4.456, 9.854, 9.296], [6.895, 10.14, 6.538], [9.113, 2.485, 2.963], [6.941, 2.078, 8.575], [3.837, 9.275, 2.176], [1.044, 1.422, 7.689], [3.52, 3.541, 1.934], [6.183, 1.818, 1.278]], "O": [[3.409, 10.048, 0.374], [0.552, 3.421, 8.434], [7.663, 0.158, 8.289], [8.52, 9.906, 1.513], [9.019, 8.609, 9.505], [3.515, 7.197, 0.965], [4.335, 5.851, 7.839], [10.609, 2.528, 4.37], [8.024, 10.53, 4.963], [2.425, 2.226, 0.391], [8.903, 8.901, 6.738], [0.441, 8.728, 4.495], [8.486, 8.379, 3.423], [9.361, 6.317, 8.007], [9.026, 6.363, 5.039], [3.796, 8.006, 8.842], [6.612, 5.822, 3.504], [2.174, 3.149, 3.425], [6.663, 5.457, 6.345], [2.985, 8.574, 6.401], [7.979, 2.987, 4.781], [2.696, 0.609, 8.853], [5.659, 8.252, 2.487], [4.224, 6.32, 5.38], [10.172, 7.153, 1.907], [6.378, 1.539, 6.586], [0.936, 8.945, 10.078], [1.941, 5.027, 6.049], [7.7, 3.397, 1.726], [4.323, 5.195, 2.559], [0.767, 7.197, 6.739], [10.061, 0.318, 3.665], [5.584, 10.624, 1.804], [1.254, 6.469, 9.239], [6.437, 8.227, 5.794], [10.572, 2.448, 1.627], [9.748, 4.604, 3.132], [0.861, 0.097, 1.771], [9.88, 1.465, 6.58], [0.271, 1.339, 9.63], [7.367, 1.296, 2.974], [5.256, 5.798, 10.289], [4.926, 9.843, 7.219], [5.037, 2.514, 2.93], [3.136, 0.29, 3.285], [5.246, 1.127, 9.398], [4.993, 3.728, 5.245], [7.248, 4.034, 9.792], [2.06, 4.798, 0.829], [6.57, 7.211, 8.146], [7.584, 1.4, 10.49], [2.927, 4.298, 8.954], [5.268, 3.446, 8.154], [0.465, 10.052, 7.484], [10.193, 4.297, 6.075], [8.157, 3.381, 7.632], [9.857, 4.671, 0.075], [1.657, 0.542, 5.418], [3.392, 8.58, 4.073], [1.729, 8.517, 2.144], [5.472, 0.04, 4.671], [2.838, 2.42, 7.174], [4.812, 3.07, 0.406], [6.066, 9.153, 10.158], [7.562, 6.084, 1.197], [1.571, 6.07, 3.535]]}}, "run_times": ["melt and quench on the learned potential PET-MAD-S 1.6 (with VASP's single points, to correct its pressure), 6 runs (99 to 102 atoms): 4,153 to 6,294 s each on 4 vCPUs (AMD EPYC, Intel Xeon).", "r²SCAN+rVV10 relaxation in VASP, 6 runs (99 to 102 atoms): 505 to 1,261 s each on 16 vCPUs (AMD EPYC, Intel Xeon).", "r²SCAN response to a field in VASP, 4 runs (99 to 102 atoms): 2,092 to 2,580 s each on 16 vCPUs (AMD EPYC).", "r²SCAN+rVV10 force constants in VASP, 4 runs (99 to 102 atoms): 1,067 to 1,707 s each on 16 vCPUs (AMD EPYC, Intel Xeon).", "r²SCAN+rVV10 elastic constants in VASP, 6 runs (99 to 102 atoms): 1,737 to 2,545 s each on 16 vCPUs (AMD EPYC, Intel Xeon).", "HSE06 levels in VASP, 4 runs (99 to 102 atoms): 299 to 448 s each on 16 vCPUs (AMD EPYC, Intel Xeon).", "r²SCAN optical spectrum in VASP, 4 runs (99 to 102 atoms): 801 to 1,399 s each on 16 vCPUs (AMD EPYC, Intel Xeon)."]}